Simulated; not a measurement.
{"formula": "Sr2MnN3", "space_group": "Cmce", "property": "lattice thermal conductivity", "of": {"temperature_K": 600}, "method": {"name": "the phonons' Boltzmann equation with three-phonon, four-phonon and isotope scattering but none by spins, and wave-like tunnelling between branches, on forces from r²SCAN", "program": "The DFT code, phono3py 4.13 and FourPhonon 1.3, with our own scripts for the force constants", "known_error": "In our test of r²SCAN near 300 K on 7 crystals with such strongly damped phonons, it was typically a factor of 1.4 from the measured value, and mostly too low. None of those was a metal or a magnet, or held hydrogen."}, "notes": ["The crystal is taken as perfectly ordered, and any mixing of its elements on one kind of site, as in a solid solution, would usually lower the conductivity, and greatly if their masses differ widely.", "The conductivity is a mean over directions, for the perfect lattice as it is at 0 K, whether or not that survives to this temperature.", "The force constants were fitted to the forces in 58 randomly displaced supercells, with Born charges found by perturbation theory with PBEsol+U, on the crystal as relaxed in that, with a U of 3.9 eV on Mn.", "The forces are those of the antiferromagnetic state that was calculated, at 0 K. Heat that the spins carry is left out, and so is their scattering of phonons. That scattering would lower the lattice's part, above all where the spins are disordered. In our test at 300 K, MnF₂, MnO and MnTe, and NiO and Fe₂O₃ with a U, came out at 0.7 to 1.4 times their measured conductivities, but Cr₂O₃ at 3.4 times.", "The strongest bonds set the cubic forces' share, which says little of a loosely held atom.", "The carriers' medians are weighted by the heat that each mode carries, and that of the free path needn't be the product of the other two. These medians follow whichever modes still carry the heat, so more scattering can raise them.", "Branches are counted from the lowest at each wavevector.", "The phonons' mesh has 270 wavevectors, and a listed mode's share of the heat is that of all its equivalent wavevectors together. The modes nearest Γ also stand for the longer waves that the mesh misses, so their shares, and those of the lowest frequencies, depend on the mesh. The four-phonon rates are sampled at random, so the lifetime and share of a mode that is scattered mostly that way can be far off.", "Tunnelling between branches is in the conductivity, and is left out of the shares of the heat and of the medians.", "An element's sites are numbered in the order in which the structure lists them.", "The heat capacity and the diffusivity too are the vibrations' alone.", "Wavevectors q are in the reciprocal axes of the conventional cell.", "The remaining notes are on the crystal's structure and ground state.", "r²SCAN can choose the wrong magnetic order, or give one to a crystal that really has none."], "caution": "Some of these results are doubtful; see the notes after them.", "values": {"conductivity_W_per_m_K": 2.0, "conductivity_by_axis_W_per_m_K": {"a": 2.4, "b": 1.7, "c": 2.0}, "isotopically_pure_conductivity_W_per_m_K": 2.0, "conductivity_in_100_nm_grains_W_per_m_K": 1.7, "conductivity_by_axis_within_one_100_nm_grain_W_per_m_K": {"a": 2.1, "b": 1.4, "c": 1.7}, "frequency_below_which_heat_is_carried_in_100_nm_grains_cm-1": {"50%": 68, "90%": 671}, "percent_of_heat_by_the_lowest_three_branches_in_100_nm_grains": 49, "lattice_thermal_diffusivity_mm2_per_s": 0.8, "isochoric_heat_capacity_MJ_per_m3_K": 2.5, "heat_carriers": {"median_free_path_nm": 12, "median_speed_km_per_s": 2.9, "median_lifetime_ps": 3.7, "percent_of_heat_capacity_that_carries_half_the_heat": 0.74}, "frequency_below_which_heat_is_carried_cm-1": {"50%": 61, "90%": 409}, "percent_of_heat_by_frequency_cm-1": {"0 to 100": 71, "100 to 200": 10, "200 to 300": 4, "300 to 400": 3, "400 to 500": 2, "500 to 600": 0, "600 to 700": 1, "700 to 800": 4, "over 800": 3}, "percent_of_heat_by_branch": {"1": 22, "2": 21, "3": 12, "4": 4, "5": 10, "6": 1, "7 to 72": 29}, "modes_that_carry_the_most_heat": [{"branch": 3, "at": "q = (0, 1/5, 0)", "equivalent_wavevectors": 2, "frequency_cm-1": 36, "speed_km_per_s": 5.7, "lifetime_ps": 16, "percent_of_heat": 3.8}, {"branch": 5, "at": "q = (0, 1/5, 1/3)", "equivalent_wavevectors": 4, "frequency_cm-1": 65, "speed_km_per_s": 5.6, "lifetime_ps": 4.5, "percent_of_heat": 2.8}, {"branch": 5, "at": "q = (0, 0, 1/3)", "equivalent_wavevectors": 2, "frequency_cm-1": 59, "speed_km_per_s": 6.1, "lifetime_ps": 5.4, "percent_of_heat": 2.7}, {"branch": 2, "at": "q = (0, 1/5, 0)", "equivalent_wavevectors": 2, "frequency_cm-1": 17, "speed_km_per_s": 2.8, "lifetime_ps": 43, "percent_of_heat": 2.5}, {"branch": 2, "at": "q = (1/9, 0, 0)", "equivalent_wavevectors": 2, "frequency_cm-1": 22, "speed_km_per_s": 3.3, "lifetime_ps": 27, "percent_of_heat": 2.5}, {"branch": 1, "at": "q = (1/9, 1/5, 0)", "equivalent_wavevectors": 4, "frequency_cm-1": 29, "speed_km_per_s": 3.2, "lifetime_ps": 14, "percent_of_heat": 2.2}, {"branch": 3, "at": "q = (1/9, 0, 0)", "equivalent_wavevectors": 2, "frequency_cm-1": 41, "speed_km_per_s": 5.9, "lifetime_ps": 7.3, "percent_of_heat": 2.2}, {"branch": 1, "at": "q = (0, 0, 1/3)", "equivalent_wavevectors": 2, "frequency_cm-1": 28, "speed_km_per_s": 3.0, "lifetime_ps": 17, "percent_of_heat": 2.1}], "heat_capacity_weighted_anharmonic_linewidth_percent_of_frequency": 5.0, "cubic_forces_at_classical_thermal_displacements_percent_of_harmonic": 22, "four_phonon_percent_of_heat_carrying_phonons_scattering": 15, "tunnelling_percent_of_conductivity": 22}, "structure": {"cell": {"a": 5.578, "b": 10.903, "c": 12.208}, "sites": [["Sr", "8f", 0, 0.0569, 0.1448], ["Sr", "8f", 0, 0.1402, 0.5777], ["Mn", "8f", 0, 0.2457, 0.3355], ["N", "8e", 0.25, 0.281, 0.25], ["N", "8f", 0, 0.089, 0.366], ["N", "8f", 0, 0.1606, 0.9507]], "relaxed_in": "r²SCAN", "starting_structure": "a guess, made by putting other elements into another crystal's structure, and relaxing or resizing it with learned potentials"}, "ground_state": {"method": "r²SCAN", "program": "dft", "energy_above_hull_meV_per_atom": 8, "magnetic_order": "antiferromagnetic"}, "notes_on_the_results": {"notes": ["The conductivity would be 17% higher without four-phonon scattering, and unchanged in the relaxation-time approximation.", "Our own correction for the longest sound waves, which phono3py's mesh samples poorly, gives 12% of the conductivity.", "The grains' walls are taken to scatter every phonon. The conductivity in grains includes 0.43 W/(m K) of tunnelling, which was calculated again with the walls' scattering added to the modes' widths. The values by axis within one grain include tunnelling.", "Tunnelling isn't calculated again for the mean values without four-phonon scattering and with one isotope of each element, but is held at 0.43 W/(m K).", "By the fitted force constants, the lowest optical mode at Γ is 67 cm⁻¹, moving the atoms mostly along a, with 73% of its kinetic energy on Sr (39% on Sr2 and 34% on Sr1) and 22% on N (12% on N1 and 10% on N2); and the lowest mode of the waves that double the cell, at q = (0, 0, 1/2), is 41 cm⁻¹, moving the atoms mostly along a, with 68% of its kinetic energy on Sr (35% on Sr2 and 32% on Sr1), 16% on Mn and 16% on N. A mode can be low because its atoms are heavy, so these shares needn't show which atom is held most loosely.", "At 600 K its phonons are strongly damped. Heat then also shifts their frequencies, which is left out, and can change the value by a third or more.", "A separate calculation of its harmonic spectrum, by frozen waves, found no imaginary mode at its own wavevectors.", "The remaining notes are on the crystal's structure and ground state.", "The crystal's relaxation began in space group C2/c with 24 atoms in the primitive cell, and ended within 0.03 Å of the higher symmetry of space group Cmce.", "The crystal lies 8 meV per atom above another structure of this formula, one built by analogy with a form of Sr₂CrN₃, in space group P-1.", "Without a U, the gap in r²SCAN of a compound with moments on an open d shell can be several times too narrow."]}, "run_times": {"this_property": ["Drawing of randomly displaced supercells: 1 s on 4 vCPUs (AMD EPYC).", "r²SCAN single point, 62 runs (spin-polarised): from 22 s (72 atoms, 2×2×2 k-mesh) to 3.1 min (120 atoms, 2×2×2 k-mesh) on 16 vCPUs, summing to 68 min.", "PBEsol+U single point, 4 runs (24 atoms, spin-polarised): from 20 s (16 k-points, light settings) to 43 s (32 k-points) on 4 vCPUs (Intel Xeon), summing to 1.9 min.", "PBEsol+U single point, 2 runs (24 atoms, spin-polarised): 32 s (147 k-points) and 41 s (128 k-points) on 16 vCPUs (Intel Xeon).", "PBEsol+U search for the lowest filling of the orbitals, 2 runs (24 atoms, 12 k-points, spin-polarised, light settings): 34 to 37 s each on 4 vCPUs (Intel Xeon).", "PBEsol+U relaxation (24 atoms, 81 k-points, spin-polarised, 6 steps): 37 s on 16 vCPUs (Intel Xeon).", "PBEsol+U single point with band energies, 2 runs (24 atoms, 147 k-points, spin-polarised): 31 s (bands at 4 k-points) and 70 s (bands at 79 k-points) on 16 vCPUs (Intel Xeon).", "PBEsol+U DFPT permittivity and Born charges with their ground state (24 atoms, 147 k-points, further k-points of its own for the field's response, spin-polarised): 4.9 min on 16 vCPUs (Intel Xeon).", "phono3py and FourPhonon, phonon Boltzmann transport with three-phonon scattering and randomly sampled four-phonon processes, after a fit of force constants to given forces (24 atoms, 270 three-phonon q-points): 4.4 min on 16 vCPUs (AMD EPYC).", "Together these used 22 vCPU-hours."]}}